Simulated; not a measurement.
{"formula": "Pr2AuP3", "space_group": "Pnma", "property": "relaxed structure and formation energy", "method": {"name": "r²SCAN", "program": "our DFT code", "known_error": "On compounds of trivalent lanthanides with 4f in the core in our tests, it missed measured volumes by 1.5% and five formation enthalpies by 0.1 eV per atom on average. Its competing phases and elements may have used any of our builds. Put on one zero, their energies agreed within 0.13 meV per atom in nine of ten, but about one magnetic run in fifty ended in another state."}, "notes": ["The values with spin–orbit coupling rest on a further run, with no atom moved. All the others leave it out. The coupling's change in the states at the Fermi level is from a coarse mesh of k-points, which in our tests left it up to 0.06 per eV per atom off.", "The hull is built from a list of measured and predicted phases of these elements, in the same method. Most of those were relaxed by a learned potential and then loosely by DFT, which in a few left the potential's cell as it was.", "The states at the Fermi level are averaged over about 0.1 eV.", "A label such as Pr1 counts that element's sites, in the structure's order.", "The formation energy is relative to double hcp Pr, fcc Au and black P (measured enthalpies usually start from red P or else from white P, which lies higher).", "Our list of phases has no other structure of this formula, so none was compared.", "Pr is calculated as trivalent, with its 4f electrons held in the core, so their moment and levels are left out. Its PAW file is pslibrary's, regenerated with an added f projector that was set by agreement with VASP.", "Holding 4f in the core leaves false steps in formation energy from one lanthanide to the next. The energy above the hull mostly cancels these steps. A frozen 4f shell overstates the lanthanides' contraction.", "Its values with spin–orbit coupling are our DFT code's without it, plus the changes that VASP finds in r²SCAN, since our DFT code can't add it with our PAW files that hold 4f electrons in the core."], "values": {"formation_energy_eV_per_atom": -1.189, "energy_above_hull_meV_per_atom": 40, "band_gap_eV": 0.0, "states_at_fermi_level_per_eV_per_atom": 0.09, "unenhanced_sommerfeld_coefficient_mJ_per_K2_per_mol_of_atoms": 0.22, "density_g_per_cm3": 7.05, "volume_Å3_per_atom": 22.44, "magnetic_order_without_4f_moments": "none", "formation_energy_with_spin_orbit_eV_per_atom": -1.184, "band_gap_with_spin_orbit_eV": 0.0, "states_at_fermi_level_with_spin_orbit_per_eV_per_atom": 0.09, "dimensions_of_bonding": 3, "is_polar": false, "nearest_neighbours_Å": {"P–P": 2.19, "Au–P": 2.45, "Pr–P": 2.96}, "neighbours": {"Pr1": "7 P (3 at 2.96, 2 at 3.04 and 2 at 3.12 Å) and 2 Au at 3.32 Å [1 more P at 3.68 Å]", "Pr2": "6 P (3 at 2.96 and 3 at 3.02 Å) and 3 Au (1 at 3.27 and 2 at 3.43 Å) [PrP₆ octahedron, angles 78 to 113°; 2 more P at 3.68 Å]", "Au": "4 P (2 at 2.45, 1 at 2.48 and 1 at 3.00 Å) and 5 Pr (1 at 3.27, 2 at 3.32 and 2 at 3.43 Å) [AuP₃ trigonal plane]", "P1": "1 P at 2.19 Å and 5 Pr (2 at 2.96 and 3 at 3.02 Å)", "P2": "1 P at 2.19 Å, 2 Au at 2.48 and 3.00 Å and 4 Pr (2 at 3.04 and 2 at 3.12 Å)", "P3": "2 Au at 2.45 Å (119° apart) and 4 Pr at 2.96 Å"}, "lowest_mixture_of_other_formulas": [{"formula": "PrP", "space_group": "Fm-3m", "share_of_atoms": 0.667, "formation_energy_eV_per_atom": -1.764, "structure_is_from": "the Materials Project"}, {"formula": "AuP", "space_group": "Imma", "share_of_atoms": 0.333, "formation_energy_eV_per_atom": -0.157, "structure_is_from": "Alexandria"}], "energy_above_that_mixture_meV_per_atom": 40}, "measured": ["Measured at an unlisted temperature: a = 7.709 Å, b = 4.188 Å and c = 16.056 Å (Eschen et al., Zeitschrift für anorganische und allgemeine Chemie, 2001; COD 1510269). The relaxed volume is 3.9% larger. In the measured cell, the relaxed fractional coordinates put every atom within 0.19 Å of its measured place.", "Measured: volume 21.60 Å³/atom (diffraction)."], "structure": {"cell": {"a": 7.793, "b": 4.217, "c": 16.391}, "sites": [["Pr", "4c", 0.0917, 0.25, 0.2064], ["Pr", "4c", 0.2356, 0.25, 0.4791], ["Au", "4c", -0.0034, 0.25, 0.6433], ["P", "4c", 0.036, 0.25, 0.9048], ["P", "4c", 0.2031, 0.25, 0.7975], ["P", "4c", 0.3857, 0.25, 0.0918]], "relaxed_in": "r²SCAN", "before_relaxation": {"source": "a measured one from the Crystallography Open Database", "space_group": "Pnma", "cell": {"a": 7.709, "b": 4.188, "c": 16.056}, "sites": [["Pr", "4c", 0.0997, 0.25, 0.2036], ["Pr", "4c", 0.2338, 0.25, 0.4761], ["Au", "4c", 0.0129, 0.25, 0.6516], ["P", "4c", 0.032, 0.25, 0.9067], ["P", "4c", 0.2031, 0.25, 0.7987], ["P", "4c", 0.3842, 0.25, 0.088]]}}, "notes_on_the_results": {"notes": ["DFT reaches this structure both by itself and after a learned potential has taken the relaxation's first steps. No distortion of lower symmetry was looked for, except any that an order of spins or orbitals brings, so the crystal may be unstable against one.", "Through its 7 P, Pr1 shares faces with 2 Pr, edges with 5 Pr and 4 Au, and corners with 7 Pr and 2 Au. Through its 6 P, Pr2 shares edges with 9 Pr and 1 Au, and corners with 3 Pr (Pr–P–Pr 161 to 164°) and 4 Au. Through its 4 P, Au shares edges with 5 Pr, and corners with 6 Pr and 4 Au (Au–P–Au 119 to 145°).", "The relaxed crystal is itself among the listed phases, one from the Materials Project, and the Materials Project or the COD lists a sample in its space group.", "No lower state came from starting with parallel spins."]}, "run_times": {"relaxation_and_ground_state": ["The learned potential PET-OMat, first guess at the structure, which DFT may not use (24 atoms): 11 s on 4 vCPUs (AMD EPYC).", "Our DFT code, r²SCAN single point, 2 runs (24 atoms, 16 k-points, spin-polarised): 23 to 30 s each on 4 vCPUs (AMD EPYC).", "Our DFT code, r²SCAN single point, 4 runs (24 atoms): from 9 s (72 k-points, light settings) to 19 s (180 k-points) on 16 vCPUs (AMD EPYC), summing to 60 s.", "Our DFT code, r²SCAN relaxation, 2 runs (24 atoms): 17 s (30 k-points, 6 steps) and 33 s (80 k-points, 7 steps) on 16 vCPUs (AMD EPYC).", "Our DFT code, r²SCAN single point with band energies (24 atoms, 100 k-points, bands at 114 k-points): 41 s on 16 vCPUs (AMD EPYC)."]}}